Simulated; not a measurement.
{"material": "amorphous Hf₆₃Si₂₀La₁₇ oxide", "family": "amorphous high-κ oxides", "design": {"base": "Hf", "second": "La", "second_percent": 17, "third": "Si", "third_percent": 20, "fourth": null, "fourth_percent": 0, "nitrogen": 0}, "nominal_atomic_percent": {"Hf": 21.61, "La": 5.83, "O": 65.69, "Si": 6.86}, "method": "One cell of this glass, which learned potentials quenched from the melt and DFT then relaxed. One cell's values scatter about the glass's. Springs kept the hot anions from pairing. So fast a quench leaves more disorder than a real glass has, and the composition may really crystallise or unmix. VASP then calculated the cells in r²SCAN+rVV10 at one k-point, without spin. A cell counts as relaxed if no force is over 0.15 eV/Å. A learned potential proposes how the ions follow a strain or a field, and directions in which it slides are pinned. That can leave one cell's modulus a fifth too high. The moduli are Voigt's averages, an upper bound. Neighbours are counted within 1.32 times the cation's usual distance to its three nearest anions, and their means are over the cations. The mean bond length averages each kind of bond's median. The formation energy is from the elements' crystals and molecules, whose runs had their own cutoff and k-meshes, with no correction. The electrons' responses are plain r²SCAN's. The spectrum is of independent electrons on a finer mesh, with the empty bands raised by HSE06's shift. Tauc's line is fitted where α is 30,000 to 200,000 per cm, and no gap is given where it ends well below the cells' lowest transitions. The index is at 633 nm, from ε∞ in a finite field, with that spectrum's dispersion.", "check_against_measurements": {"summary": "Against measurements on dense films and bulk glasses of oxides and oxynitrides, this method's mean error, and its root-mean-square error in a change, were: density 1% low and 5% (45 cases); Young's modulus 18% low and 21% (29 cases); index 1% high and 3% (34 cases); dielectric constant κ 3% low and 37% (76 cases); Tauc gap 13% low and 23% (31 cases, and 1 with no value). Over amorphous materials of all sorts, they were 1% high and 2% for 50 bond lengths, and 1% high and 13% for 53 coordination numbers. No formation energy or thermal conductivity was compared.", "properties": {"density": {"bar": "met", "least_change_taken_as_resolved": "12%"}, "Young's modulus": {"bar": "missed, with an error in a change of 21% (23% among films), against a bar of 11% and 64% for predicting no change", "least_change_taken_as_resolved": "26%"}, "refractive index": {"bar": "missed, with an error in a change of 4.1% among films, against a bar of 3.5% and 19% for predicting no change", "least_change_taken_as_resolved": "7%"}, "dielectric constant κ": {"bar": "missed, with an error in a change of 37% (45% among films), against a bar of 15% and 90% for predicting no change", "least_change_taken_as_resolved": "57%"}, "Tauc gap": {"bar": "missed, with an error in a change of 23%, against a bar of 9% and 39% for predicting no change", "least_change_taken_as_resolved": "26%"}, "mean bond length": {"bar": "missed, with an error in a change of 2.7% among films, against a bar of 2% and 22% for predicting no change", "least_change_taken_as_resolved": "4%"}, "mean coordination number": {"bar": "missed, with an error in a change of 13% (15% among films), against a bar of 10% and 69% for predicting no change", "least_change_taken_as_resolved": "17%"}}}, "atoms_in_the_cell": {"Hf": 22, "La": 6, "O": 67, "Si": 7}, "density_g_per_cm3": 7.766, "youngs_modulus_gpa": 121.233, "mean_coordination": 6.2, "mean_bond_length_angstrom": 2.144, "formation_energy_ev_per_atom": -3.605, "bulk_modulus_gpa": 115.747, "shear_modulus_gpa": 45.733, "failures": [], "structure_from_the_learned_potential": {"cubic_cell_side_angstrom": 10.917, "positions_angstrom": {"Hf": [[8.099, 2.307, 1.447], [1.029, 1.733, 2.36], [9.552, 10.581, 3.328], [9.908, 4.115, 8.776], [2.056, 4.483, 3.378], [0.004, 0.556, 10.623], [9.461, 6.716, 6.945], [10.442, 7.108, 3.252], [3.371, 0.557, 10.225], [1.107, 1.341, 7.636], [2.991, 1.637, 4.705], [6.71, 1.136, 4.339], [3.834, 3.281, 7.118], [2.576, 6.556, 8.917], [5.193, 4.724, 4.187], [4.819, 1.744, 1.901], [2.052, 3.417, 10.406], [10.37, 4.564, 1.013], [4.519, 10.514, 7.316], [7.353, 9.312, 6.235], [5.528, 8.34, 9.695], [10.595, 7.608, 10.35]], "La": [[9.639, 3.806, 4.983], [1.542, 9.256, 5.3], [2.68, 8.827, 1.414], [5.184, 5.108, 0.402], [6.221, 5.749, 7.516], [6.317, 8.46, 2.274]], "O": [[4.216, 1.484, 6.412], [10.212, 2.482, 1.32], [4.103, 8.436, 3.374], [1.75, 5.743, 4.949], [5.209, 3.678, 8.804], [1.869, 2.538, 6.337], [3.92, 2.658, 0.253], [1.309, 7.126, 7.223], [9.721, 9.406, 10.564], [10.008, 6.403, 5.094], [1.42, 3.938, 1.405], [6.728, 0.854, 2.155], [0.089, 4.858, 6.95], [8.378, 7.023, 2.88], [6.473, 2.648, 0.084], [3.919, 8.996, 5.955], [9.736, 2.47, 7.306], [6.176, 5.941, 2.455], [4.767, 6.5, 5.213], [4.287, 7.198, 8.453], [6.995, 9.364, 10.819], [2.655, 5.006, 7.435], [7.427, 2.31, 8.529], [9.511, 8.897, 7.014], [4.031, 9.784, 9.278], [8.506, 9.623, 1.929], [7.661, 2.295, 5.777], [10.838, 5.104, 3.021], [5.202, 1.037, 9.108], [0.288, 2.363, 9.4], [4.099, 10.913, 1.076], [1.694, 1.573, 0.426], [3.794, 5.087, 2.652], [1.705, 0.272, 3.88], [8.523, 4.926, 7.413], [2.978, 2.34, 2.74], [2.378, 10.749, 7.184], [0.001, 0.027, 1.789], [7.626, 7.302, 6.583], [7.442, 4.963, 4.447], [6.075, 10.907, 6.018], [2.739, 2.149, 8.804], [8.401, 0.191, 7.267], [4.669, 7.827, 0.58], [10.225, 6.677, 1.075], [4.717, 0.862, 3.853], [8.398, 4.392, 2.056], [7.981, 10.443, 4.552], [3.167, 5.125, 10.169], [9.812, 6.551, 8.951], [6.393, 6.501, 9.831], [5.422, 4.082, 6.184], [8.801, 1.699, 3.37], [6.254, 8.529, 4.687], [0.515, 4.861, 10.044], [10.332, 9.017, 4.184], [1.632, 7.63, 10.317], [6.155, 9.19, 7.872], [5.963, 3.093, 3.075], [8.688, 0.703, 0.13], [3.465, 3.669, 4.831], [1.633, 10.328, 10.384], [0.801, 2.874, 3.993], [10.629, 10.865, 8.624], [8.978, 3.954, 10.482], [10.855, 0.132, 6.13], [1.339, 7.833, 2.915]], "Si": [[6.038, 2.394, 9.41], [8.377, 10.031, 0.349], [9.899, 10.43, 7.269], [1.441, 5.643, 6.499], [8.221, 1.846, 7.215], [7.676, 5.57, 2.97], [4.693, 8.072, 4.842]]}}, "structure_relaxed_by_dft": {"cubic_cell_side_angstrom": 10.883, "positions_angstrom": {"Hf": [[8.082, 2.316, 1.45], [1.028, 1.723, 2.34], [9.568, 10.56, 3.368], [9.853, 4.106, 8.761], [2.058, 4.459, 3.361], [10.875, 0.573, 10.589], [9.433, 6.687, 6.918], [10.4, 7.083, 3.242], [3.356, 0.561, 10.19], [1.083, 1.359, 7.602], [2.947, 1.621, 4.704], [6.675, 1.124, 4.325], [3.827, 3.267, 7.101], [2.568, 6.557, 8.88], [5.189, 4.691, 4.173], [4.796, 1.726, 1.9], [2.059, 3.415, 10.372], [10.35, 4.558, 1.011], [4.497, 10.482, 7.287], [7.339, 9.283, 6.21], [5.53, 8.335, 9.668], [10.55, 7.584, 10.308]], "La": [[9.593, 3.789, 4.968], [1.543, 9.18, 5.269], [2.673, 8.794, 1.399], [5.178, 5.112, 0.388], [6.189, 5.743, 7.466], [6.307, 8.512, 2.285]], "O": [[4.203, 1.482, 6.393], [10.19, 2.478, 1.315], [4.06, 8.404, 3.366], [1.755, 5.732, 4.932], [5.196, 3.674, 8.782], [1.863, 2.56, 6.323], [3.908, 2.647, 0.254], [1.279, 7.114, 7.191], [9.695, 9.382, 10.524], [9.967, 6.329, 5.066], [1.425, 3.913, 1.393], [6.698, 0.817, 2.151], [0.09, 4.83, 6.95], [8.349, 7.03, 2.876], [6.451, 2.642, 0.097], [3.902, 8.942, 5.953], [9.725, 2.452, 7.277], [6.146, 5.936, 2.452], [4.741, 6.456, 5.202], [4.286, 7.183, 8.429], [6.98, 9.359, 10.789], [2.653, 4.996, 7.419], [7.426, 2.303, 8.516], [9.509, 8.842, 7.022], [4.006, 9.749, 9.237], [8.51, 9.618, 1.943], [7.641, 2.278, 5.754], [10.841, 5.089, 3.003], [5.186, 1.035, 9.075], [0.291, 2.376, 9.372], [4.085, 10.867, 1.078], [1.698, 1.562, 0.42], [3.795, 5.051, 2.622], [1.666, 0.25, 3.851], [8.485, 4.898, 7.371], [2.965, 2.33, 2.738], [2.364, 10.737, 7.091], [10.877, 0.017, 1.771], [7.606, 7.282, 6.534], [7.404, 4.96, 4.442], [6.05, 10.872, 5.995], [2.725, 2.131, 8.774], [8.366, 0.174, 7.241], [4.678, 7.816, 0.586], [10.193, 6.673, 1.078], [4.682, 0.853, 3.85], [8.388, 4.395, 2.075], [7.945, 10.392, 4.514], [3.155, 5.129, 10.139], [9.778, 6.496, 8.926], [6.397, 6.501, 9.782], [5.423, 4.046, 6.156], [8.783, 1.69, 3.357], [6.218, 8.503, 4.674], [0.5, 4.847, 10.026], [10.275, 8.948, 4.213], [1.617, 7.61, 10.293], [6.146, 9.164, 7.844], [5.976, 3.051, 3.079], [8.663, 0.724, 0.124], [3.459, 3.644, 4.813], [1.622, 10.304, 10.315], [0.81, 2.853, 3.992], [10.594, 10.849, 8.59], [8.929, 3.934, 10.477], [10.794, 0.136, 6.08], [1.325, 7.849, 2.929]], "Si": [[6.029, 2.391, 9.388], [8.365, 10.019, 0.365], [9.871, 10.385, 7.245], [1.433, 5.618, 6.479], [8.204, 1.833, 7.191], [7.646, 5.577, 2.967], [4.665, 8.028, 4.827]]}}, "run_times": ["melt and quench on the learned potential PET-MAD-S 1.6 (with VASP's single points, to correct its pressure), 6 runs (102 atoms): 9,183 to 26,811 s each on 4 vCPUs (AMD EPYC).", "r²SCAN+rVV10 relaxation in VASP, 6 runs (102 atoms): 401 to 1,119 s each on 16 vCPUs (AMD EPYC, Intel Xeon).", "r²SCAN response to a field in VASP, 4 runs (102 atoms): 1,746 to 4,422 s each on 16 vCPUs (AMD EPYC, Intel Xeon).", "r²SCAN+rVV10 force constants in VASP, 4 runs (102 atoms): 699 to 1,296 s each on 16 vCPUs (AMD EPYC, Intel Xeon).", "r²SCAN+rVV10 elastic constants in VASP, 6 runs (102 atoms): 1,712 to 2,315 s each on 16 vCPUs (AMD EPYC, Intel Xeon).", "HSE06 levels in VASP, 4 runs (102 atoms): 267 to 445 s each on 16 vCPUs (AMD EPYC).", "r²SCAN optical spectrum in VASP, 4 runs (102 atoms): 586 to 1,234 s each on 16 vCPUs (AMD EPYC, Intel Xeon)."]}